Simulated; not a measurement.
{"fragment": "Ru(EtCp)2", "formula": "RuC14H18", "covered_by": "C2H5*, 7 in the cell, or 4.3 a nm²", "abbreviations": {"EtCp": "ethylcyclopentadienyl, C7H9"}, "face": "RuAl(100)", "about": "Part of a network of reactions for the thermal atomic layer deposition of RuAl on itself. The slab was cut from the crystal at rev-vdW-DF2's lattice (a = 2.993 Å), and is 8.8 Å thick, with its lowest 57% of atoms held and Al outermost. In rev-vdW-DF2 it had the lowest surface energy of 8 endings of 5 low-index faces that aren't polar, each in its smallest cell, at chemical potentials midway between those of the film's equilibria with its two neighbouring solids. In rev-vdW-DF2's tests of this slab with Cl, CO and an adatom, a finer k-mesh than the energies' moved an energy of adsorption by up to 0.02 eV (0.9%), a wider cell (where the site was the same) by 0.02 eV (0.9%), and more held layers by 0.02 eV (1.2%), where the percentages are of those energies' mean size.", "method": "Plane-wave PAW DFT in our DFT code. rev-vdW-DF2 made the structures and vibrations, from starts that learned potentials proposed, and r²SCAN+rVV10, optB88-vdW and RPBE are single points on those structures. optB88-vdW is close kin to rev-vdW-DF2, so their agreement shows little. RPBE has no dispersion, so it binds large fragments too weakly, to the slab and to each other. A star marks what is adsorbed. Energies are electronic, with no zero-point energy unless they say so. PET-MAD ran with D3 dispersion. The slab is Al72Ru54, with its lowest 72 atoms held, in a cell of 1.61 nm² by 32.5 Å, with a dipole correction. Its k-mesh is 2×2 shifted for structures and 3×3 for energies, which are extrapolated from a Gaussian smearing of 0.2 eV. Each energy had a search for lower electronic states. rev-vdW-DF2's also tested for a magnet, and the other methods have spin only where it found one. In a bond or a structure the slab's atoms are marked (s) and the layer's (l), and z is from the slab's highest atom under the layer alone. Atoms count as bonded within 1.22 times the sum of their covalent radii plus 0.1 Å, and hollows of different stacking aren't told apart. Wavenumbers are with the slab held still, so by the reduced mass the stretch of a bond to one of its atoms is too low, by up to about half where that atom is much the lighter. The layer is held still too, so the stretch of a heavy atom's bond to one of its light atoms can be several times too low. The layer's copies are spectators, and whatever the equation names is added to them. Every structure has that same count, which stay whole on the slab but are arranged anew, and its energy is taken against the layer alone, as its own search arranged it, which needn't be the lowest way. What is added can squeeze the spectators into the rest of a small cell, which can cost more than on a wide face at this coverage. Only a metal atom that is added, bare or in a complex, may bond to spectators, and not if one of its ligands is their like. Any other bond to one counts as another species, and so as another step. Whether such a layer would form, or last at a process's temperature, isn't tested here.", "the_layer_alone_in_rev-vdW-DF2": {"copies_by_their_bonds": {"C to 1 Al": 7}}, "known_errors": ["Against 9 binding energies of H, O and small molecules on Ru, Rh and Ir, derived from measurements, the mean absolute error was 0.33 eV (29% of the mean size) in rev-vdW-DF2, 0.49 (43%) in r²SCAN+rVV10, 0.33 (29%) in optB88-vdW and 0.29 (25%) in RPBE. In rev-vdW-DF2, all of them were too strong. RPBE's error is mostly that of NH₃ and two alkanes, which it binds too weakly or not at all. In rev-vdW-DF2, 7 differences between them of over 0.2 eV (0.61 on average) were 25% off, and 100% had the right sign. So rev-vdW-DF2 missed our pass mark (0.2 eV and 25%, with differences under 50% off and 85% right in sign). Trends between faces are barely tested. No measured case had a halogen, a precursor or a large ligand, or was on Mo or a compound.", "In all 26 whole reactions that were checked against tabulated enthalpies (of metal halides, carbonyls and RuO₄), all four methods put the way from the gaseous precursor to the film too far uphill, by a mean 1.6 to 1.9 eV a molecule (47% to 57% of the mean size). Their spread doesn't show this error, and how it's shared among the steps is unknown.", "That check is of clean faces. Among spectators only two values were checked, water's binding among O on Ru and CO's barrier to burning among O on Rh (with 0.44 of a layer, against the measured 0.5), and the mean absolute error was 0.18 eV (20% of the mean size) in rev-vdW-DF2, 0.33 (37%) in r²SCAN+rVV10, 0.18 (21%) in optB88-vdW and 0.27 (30%) in RPBE. These are too few for a pass.", "A lower arrangement may exist. A fragment that is no step's reactant has seldom had such a start.", "Of 161 random states and tops on covered faces, a search twice as long from another seed found one lower by over 0.1 eV for 29 (18%), by 1.12 eV at most, and only a higher one for 25. It found one for 1 of the 2 that had none.", "In 14 random cases with no spin in the narrower cells, VASP's r²SCAN+rVV10 gave the saddles' heights over their two ends within 0.008 eV of this program's on average (1.0% of their mean size), and 0.04 eV at worst."], "search": "The learned potential PET-MAD relaxed 56 starts, and then 32 changes to the lowest. The starts brought the free molecule down onto the layer or into a hole in it, or took its poses from the clean face, so a lower form may lie behind a barrier. Another learned potential relaxed the lowest again. DFT relaxed 4 of the proposed structures.", "reaction": "Ru(EtCp)2(g) → Ru(EtCp)2*", "its_energy_eV": {"covered": {"rev-vdW-DF2": -0.6, "r²SCAN+rVV10": -0.73, "optB88-vdW": -0.88, "RPBE": 1.55, "range": "2.43 eV, 259% of their mean size (0.28 eV without RPBE)", "signs": "differ, but only by RPBE's"}, "clean": {"rev-vdW-DF2": -0.75, "r²SCAN+rVV10": -0.79, "optB88-vdW": -0.88, "RPBE": 0.29}}, "rise_from_the_clean_face_eV": {"rev-vdW-DF2": 0.15, "r²SCAN+rVV10": 0.06, "optB88-vdW": 0.0, "RPBE": 1.26, "range": "1.26 eV, 343% of their mean size (0.15 eV without RPBE)", "signs": "too near zero to tell"}, "in_rev-vdW-DF2": {"bonded": "no bond to the slab", "bonded_on_the_clean_face": "no bond to the slab", "bonds_to_the_slab_Å": "none, and the nearest contact is 2.49 Å", "own_bonds_Å": {"C2–C6": 1.53, "Ru1–C9": 2.2, "C6–C9": 1.5, "Ru1–C10": 2.18, "C9–C10": 1.44, "Ru1–C12": 2.18, "C10–C12": 1.44, "Ru1–C14": 2.19, "C12–C14": 1.43, "Ru1–C16": 2.19, "C9–C16": 1.44, "C14–C16": 1.43, "C18–C22": 1.53, "Ru1–C25": 2.21, "C22–C25": 1.5, "Ru1–C26": 2.2, "C25–C26": 1.44, "Ru1–C28": 2.18, "C26–C28": 1.43, "Ru1–C30": 2.17, "C28–C30": 1.44, "Ru1–C32": 2.18, "C25–C32": 1.44, "C30–C32": 1.44}, "bader_charge_e": -0.05, "bader_charges_e": {"Ru1": 0.62, "C2": 0.04, "C6": 0.08, "C9": -0.08, "C10": -0.11, "C12": -0.1, "C14": -0.1, "C16": -0.11, "C18": 0.04, "C22": 0.07, "C25": -0.09, "C26": -0.13, "C28": -0.15, "C30": -0.23, "C32": -0.15}, "work_function_eV": {"the_layer_alone": 4.21, "with_it": 3.76}, "wavenumbers_cm-1": "30 34 43 46 62 67 78 82 106 122 157 162 183 205 215 266 275 342 360 387 388 409 422 439 456 553 563 597 601 629 634 764 769 781 794 808 811 816 821 827 844 852 875 886 890 966 967 999 1007 1024 1032 1033 1041 1042 1046 1054 1055 1180 1192 1208 1215 1245 1251 1293 1305 1336 1343 1349 1358 1360 1368 1370 1383 1416 1425 1435 1440 1445 1449 1454 1458 2839 2908 2947 2955 2955 2978 3011 3016 3020 3026 3057 3109 3125 3129 3137 3142 3146 3166", "to_the_nearest_spectators_Å": ["H29–H(l) 1.87", "H31–H(l) 2.11", "H23–H(l) 2.15"], "structure_Å": "Ru1 0.00 0.00 4.51; C2 -3.56 -0.64 5.61; H3 -3.24 -1.02 4.63; H4 -3.86 0.41 5.48; H5 -4.45 -1.20 5.92; C6 -2.44 -0.79 6.64; H7 -2.17 -1.86 6.74; H8 -2.82 -0.48 7.63; C9 -1.19 -0.01 6.35; C10 -1.11 1.33 5.82; H11 -1.95 1.94 5.49; C12 0.27 1.73 5.81; H13 0.65 2.69 5.46; C14 1.05 0.65 6.32; H15 2.13 0.63 6.43; C16 0.15 -0.42 6.65; H17 0.43 -1.38 7.07; C18 -0.17 -3.77 4.73; H19 -0.36 -3.20 5.65; H20 0.92 -3.85 4.61; H21 -0.56 -4.79 4.86; C22 -0.82 -3.09 3.53; H23 -1.91 -3.01 3.69; H24 -0.71 -3.76 2.64; C25 -0.28 -1.74 3.17; C26 1.10 -1.34 3.15; H27 1.95 -1.95 3.46; C28 1.19 0.01 2.68; H29 2.09 0.60 2.56; C30 -0.15 0.46 2.39; H31 -0.43 1.49 2.14; C32 -1.05 -0.62 2.70; H33 -2.14 -0.59 2.62; H(l) 3.58 1.73 2.49; H(l) -2.46 1.67 2.71; H(l) -3.29 -3.72 2.22"}, "run_times": ["a search for a fragment's layers with the learned potential PET-MAD (252 atoms): 12,454 s on 16 vCPUs (Intel Xeon).", "anneals by molecular dynamics, and relaxations with a learned potential, and not DFT (175 atoms): 81 s on one shared H100.", "relaxations with a learned potential, and not DFT, 2 runs (175 to 208 atoms): 2 s each on one shared H100.", "rev-vdW-DF2 relaxation of a slab in our DFT code, 8 runs (175 to 208 atoms): 168 to 889 s each on 16 vCPUs (AMD EPYC, Intel Xeon).", "rev-vdW-DF2 single point on a slab in our DFT code, with a search for lower electronic states, 3 runs (175 atoms): 61 to 842 s each on 16 vCPUs (AMD EPYC, Intel Xeon).", "a search for a fragment's poses with the learned potential PET-MAD (159 atoms): 1,028 s on 16 vCPUs (AMD EPYC).", "a search for a fragment's poses among spectators with the learned potential PET-MAD (208 atoms): 1,290 s on 16 vCPUs (AMD EPYC).", "r²SCAN+rVV10 single point on a slab in our DFT code, with a search for lower electronic states (175 atoms): 386 s on 16 vCPUs (AMD EPYC).", "optB88-vdW single point on a slab in our DFT code, with a search for lower electronic states (175 atoms): 154 s on 16 vCPUs (AMD EPYC).", "RPBE single point on a slab in our DFT code, with a search for lower electronic states (175 atoms): 101 s on 16 vCPUs (AMD EPYC).", "rev-vdW-DF2 single point on a slab in our DFT code, with a search for lower electronic states (208 atoms): 279 s on 32 vCPUs (AMD EPYC).", "rev-vdW-DF2 force constants of an adsorbate by finite differences in our DFT code, 6 runs (208 atoms): 957 to 4,617 s each on 16 vCPUs (AMD EPYC, Intel Xeon).", "r²SCAN+rVV10 single point on a slab in our DFT code, with a search for lower electronic states (208 atoms): 183 s on 32 vCPUs (AMD EPYC).", "optB88-vdW single point on a slab in our DFT code, with a search for lower electronic states (208 atoms): 164 s on 32 vCPUs (AMD EPYC).", "RPBE single point on a slab in our DFT code, with a search for lower electronic states (208 atoms): 91 s on 32 vCPUs (AMD EPYC)."]}